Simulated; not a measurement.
{"formula": "La2Si2O7", "space_group": "P2_1/c", "property": "elastic stiffness", "method": {"name": "r²SCAN, from the stresses under strains of about 1% with the atoms relaxed, at 0 K", "program": "dft", "known_error": "In our tests of r²SCAN on semiconductors and insulators without moments, the bulk modulus was typically 6% from the measured one (167 crystals), and the shear modulus 4%, mostly too high (57)."}, "notes": ["The constants are the independent ones, in Voigt's notation, with x along a and y in the plane of a and b.", "The first three moduli are a polycrystal's, as Hill's means of Reuss's and Voigt's bounds, and they give the sound speeds and the Debye temperature. The hydrostatic bulk modulus is a single crystal's, in the limit of zero pressure. The minimum conductivity is Cahill's estimate of what vibrations alone would carry in the same solid fully disordered, at high temperature, and isn't the crystal's.", "An elastically stable crystal can still have unstable vibrations.", "The remaining notes are on the crystal's structure and ground state.", "A crystal with this formula and space group has been made, but this one began from another, predicted structure, and needn't have the same arrangement of atoms.", "The gap in r²SCAN is typically 20 to 30% too narrow, by our tests."], "caution": "Some of these results are doubtful; see the notes after them.", "values": {"bulk_modulus_GPa": 117, "shear_modulus_GPa": 41.9, "young_modulus_GPa": 112, "poisson_ratio": 0.34, "elastically_stable": true, "elastic_constants_GPa": {"C11": 131, "C12": 102, "C13": 80.0, "C22": 243, "C23": 99.8, "C33": 166, "C44": 45.5, "C55": 57.0, "C66": 58.7, "C15": -10.8, "C25": -18.8, "C35": 33.2, "C46": -29.1}, "density_g_per_cm3": 4.64, "hydrostatic_bulk_modulus_GPa": 111, "bulk_modulus_bounds_GPa": [111, 123], "shear_modulus_bounds_GPa": [34.4, 49.5], "universal_anisotropy_index": 2.3, "bulk_over_shear_modulus": 2.79, "young_moduli_along_x_y_z_GPa": [71.1, 139, 77.0], "linear_compressibilities_along_x_y_z_per_TPa": [5.05, 0.5, 3.46], "longitudinal_sound_speed_km_per_s": 6.11, "transverse_sound_speed_km_per_s": 3.01, "mean_sound_speed_km_per_s": 3.38, "debye_temperature_K": 412, "minimum_lattice_thermal_conductivity_W_per_m_K": 1.1}, "measured": ["Measured on La2Si2O7 (monoclinic, P21/c): density 4.85 g/cm³.", "Measured on La2Si2O7 (type G (pseudo-orthorhombic, P21/n), P21/c): density 4.61 g/cm³ (powder, 293 K, pycnometer)."], "structure": {"cell": {"a": 4.713, "b": 11.574, "c": 5.885, "beta": 95.57}, "sites": [["La", "4e", 0.3769, 0.1478, 0.5942], ["Si", "4e", 0.1382, 0.6086, 0.3656], ["O", "2a", 0, 0, 0], ["O", "4e", 0.1194, 0.1938, 0.2323], ["O", "4e", 0.2839, 0.5556, 0.1463], ["O", "4e", 0.3681, 0.6773, 0.5384]], "relaxed_in": "r²SCAN", "starting_structure": "a calculated one from the Open Quantum Materials Database"}, "ground_state": {"method": "r²SCAN", "program": "dft", "energy_above_hull_meV_per_atom": 57, "magnetic_order": "none"}, "notes_on_the_results": {"notes": ["The crystal is so anisotropic that its polycrystal's shear modulus, and what follows from that, is only a rough guide.", "The remaining notes are on the crystal's structure and ground state.", "The crystal lies 57 meV per atom above another structure of this formula, in space group P4_1."]}, "run_times": {"this_property": ["r²SCAN relaxation in a fixed cell for the elastic constants, 9 runs (22 atoms, 60 k-points): from 8 s (3 steps) to 22 s (6 steps) on 16 vCPUs (AMD EPYC), summing to 2.4 min."]}}